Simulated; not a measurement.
{"formula": "Sc6TiIn5", "space_group": "Cmmm", "property": "a calculation that gave no result", "of": {"calculation": "magnetocrystalline anisotropy", "settings": {"functional": "r2SCAN", "self-consistent": false}}, "method": {"name": "magnetocrystalline anisotropy, for the crystal as relaxed in r²SCAN", "program": "dft"}, "notes": ["The remaining notes are on the crystal's structure and ground state.", "r²SCAN can give a metal moments that are too large, or that the real one lacks, and can choose the wrong order."], "structure": {"cell": {"a": 4.997, "b": 15.077, "c": 7.055}, "sites": [["Sc", "4k", 0, 0, 0.2571], ["Sc", "8n", 0, 0.3326, 0.2438], ["Ti", "2b", 0.5, 0, 0], ["In", "2c", 0.5, 0, 0.5], ["In", "4i", 0, 0.155, 0], ["In", "4j", 0, 0.1687, 0.5]], "relaxed_in": "r²SCAN", "starting_structure": "a calculated one from the Alexandria database"}, "ground_state": {"method": "r²SCAN", "program": "dft", "energy_above_hull_meV_per_atom": 3, "magnetic_order": "ferromagnetic"}, "notes_on_the_results": {"notes": ["The anisotropy is not settled, since the spins' response to spin–orbit coupling could not be solved."]}, "run_times": {"this_calculation": ["r²SCAN single point with force-theorem magnetic anisotropy, stopped by an error (12 atoms, 144 k-points, spin-polarised): 41 s on 16 vCPUs (AMD EPYC)."]}}